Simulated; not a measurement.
{"formula": "TbMnO3", "space_group": "Pnma", "property": "the optical frequencies, with the atoms that move in each", "method": {"name": "lattice dynamics at Γ, starting from the crystal as relaxed in MS2", "program": "VASP 6.6.1", "run_in": "MS2", "as_run": ["VASP calculated the vibrations at Γ from displacements in MS2, for the relaxed crystal, in its magnetic order."], "in_general": "The harmonic frequencies at the zone centre of the primitive cell are calculated in the ground state's own method and magnetic order, for a metal or an insulator. They leave out the longitudinal shift, anharmonicity and the rest of the zone, so they can't show that a crystal is stable. Against 15 or more crystals' measurements, r²SCAN's and HSE06's highest frequency was typically 2 or 3% off, more if soft. Our DFT code gives the force constants, or VASP the forces on displaced atoms, from which our own scripts take them. The scripts impose the crystal's symmetry and the acoustic sum rule, and find the modes.", "caveats": ["Our PAW files hold the 4f electrons of Tb in the core, as those of a trivalent ion, so its 4f moments and levels are left out unless a method treats that shell by name."]}, "notes": ["VASP calculated the vibrations at Γ from displacements in MS2, for the relaxed crystal, in its magnetic order."], "values": {"lowest_optical_vibration_at_Γ_in_cm⁻¹": 77, "highest_vibration_at_Γ_without_the_longitudinal_shift_in_cm⁻¹": 664}, "structure": {"cell": {"a": 5.857, "b": 7.33, "c": 5.235}, "sites": [["Tb", "4c", 0.0856, 0.25, 0.4803], ["Mn", "4a", 0, 0, 0], ["O", "4c", 0.4655, 0.25, 0.6114], ["O", "8d", 0.1699, 0.554, 0.7015]], "relaxed_in": "MS2", "starting_structure": "a measured one from the Crystallography Open Database"}, "notes_on_the_results": {"notes": ["Optical vibrations at Γ in cm⁻¹, each with the element that has the largest share of its kinetic energy: 77 (79% Tb), 86 (75% Tb), 102 (66% Tb), 110 (98% Tb), 110 (97% Tb), 133 (97% Tb), 134 (95% Tb), 156 (54% Mn), 157 (93% Tb), 161 (37% Mn), 163 (99% Tb), 172 (36% Tb), 177 (75% Mn), 188 (72% Mn), 197 (55% Mn), 206 (59% Mn), 239 (49% O), 247 (64% Mn), 256 (59% Mn), 271 (97% O), 276 (48% O), 280 (96% O), 294 (56% O), 305 (98% O), 306 (64% O), 308 (99% O), 308 (86% O), 311 (49% O), 314 (96% O), 319 (98% O), 320 (99% O), 346 (55% Mn), 355 (97% O), 372 (75% O), 380 (98% O), 392 (79% Mn), 393 (100% O), 398 (89% O), 467 (99% O), 469 (100% O), 473 (87% O), 484 (100% O), 494 (97% O), 498 (100% O), 509 (67% O), 514 (100% O), 524 (98% O), 528 (100% O), 537 (75% O), 537 (68% O), 564 (73% O), 573 (77% O), 578 (87% O), 586 (89% O), 614 (100% O), 654 (99% O), 664 (100% O). In a polar crystal these are the transverse frequencies.", "Each element's frequency in cm⁻¹, if one of its atoms moved in every primitive cell, all in step, with the other atoms held, as a root mean square over sites and directions: Tb 145, Mn 309 and O 436. The root mean square of all the frequencies at Γ, with the three acoustic ones as zero, is 371 cm⁻¹."]}, "run_times": {"this_calculation": ["VASP, MS2 forces in one displaced cell for Γ phonons, 20 runs (20 atoms, 72 k-points, spin-polarised): 9.6 to 21 min each on 16 vCPUs, summing to 4.8 h."]}}